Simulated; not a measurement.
{"material": "amorphous SiO₂/largely crystalline HfO₂ with an oxide layer of 50% Mg and 50% Po, at 10.9×10¹⁴ cations/cm²", "family": "thinner and thicker dipole layers between amorphous silica and largely crystalline hafnia", "design": {"dopant": "Mg", "codopant": "Po", "share": 50, "cations": 12}, "added_cations_1e14_per_cm2": {"Mg": 5.44, "Po": 5.44}, "method": "Learned potentials made this structure. NEP89 quenched the two films, and PET-MAD relaxed them, and then, with every mass set to 25 u, melted the middle of the stack at 5000 K, held it at 3200 K for 4.5 ps, cooled it to 1400 K in 9 ps and then to 100 K, and relaxed it. r²SCAN at 500 eV (PAW, Γ point, dipole correction) then relaxed it for up to 12 steps, towards 0.12 eV/Å. Atoms tagged 0 stayed where the potentials put them, and those tagged 2 moved as one body. The undoped stacks' and crystalline oxides' values were calculated beforehand in the DFT code, with the same PAW files. A threshold shift is the vacuum step of a blank, which is the same stack with a layer of HfO₂, less this stack's. The blank's layer has as many cations as this one. What HSE06 adds to the blank is taken from a blank with eight. No cell was tested for whether bonds still join the silica to the hafnia.", "check_against_measurements": "At this dose the method failed its check. With La, Al and Y, mean shifts from the blank were 0.37 V off, where predicting no shift gives 0.29, though the three came out in the measured order. From the stack with no layer, which wasn't the check's zero, they were 0.20 V off. The measured values were interpolated or scaled from other doses, and the other elements and quantities are unchecked at this one. Measured with Mg alone, in other stacks: −0.2 V (Ritzenthaler et al., ICICDT 2015) and −0.5 V (Sato et al., VLSI Symposium 2008), both at unknown doses. No measured shift was compared for Po.", "limits": "There is no silicon channel, gate metal or fixed charge, and the layer was put at the interface by hand. The potentials have no explicit long-range electrostatics. PET-MAD's energies favour large dipoles more than r²SCAN's do, so it probably exaggerates differences between layers. The slab's free faces can set its gap. The melt's height is fixed by an assumed volume for each oxide, which the added thickness mostly repeats.", "note": "This is one small glass. Its step scatters from glass to glass by 0.6 to 1.2 V, depending on the layer, so only the mean of many is a prediction. A state's shares are as the DFT code divides it among the atoms, and another division would give other shares.", "zero_of_the_shifts": "The blank only adds HfO₂ to HfO₂, which should shift nothing, yet its vacuum step lies 0.41 ± 0.05 V from that of the stack with no layer, for an unknown cause. So the zero of these shifts is unsure by about that much, and those from the blank were mostly more negative than the measured ones.", "threshold_shift_of_all_cells_V": {"mean": -0.661, "standard_error": 0.072, "cells": 127, "mean_from_the_stack_with_no_layer": -0.252}, "r2SCAN": {"vacuum_step_hafnia_less_silica_eV": -0.526, "slab_gap_eV": 2.423, "highest_filled_state_shares": {"O": 0.95, "Si": 0.0, "Hf": 0.05, "Po": 0.0, "Mg": 0.0}, "lowest_empty_state_shares": {"O": 0.44, "Si": 0.02, "Hf": 0.01, "Po": 0.53, "Mg": 0.01}, "threshold_shift_V": -0.503, "largest_force_left_eV_per_angstrom": 0.714, "dopants": {"Mg": {"effective_coordination_number": 4.45, "oxygen_bond_angstrom": 2.011, "share_of_its_oxygens_on_Si": 0.4, "share_of_its_oxygens_on_Hf": 0.44}, "Po": {"effective_coordination_number": 3.9, "oxygen_bond_angstrom": 2.094, "share_of_its_oxygens_on_Si": 0.25, "share_of_its_oxygens_on_Hf": 0.5}}, "Si_O_Si_bridges": 42, "oxygens_on_one_Si": 13, "O_O_bonds": 0}, "structure_from_the_learned_potentials": {"cell_angstrom": [10.5, 10.5, 30.0], "elements": "O Si O Si O O Si Si O Si O Si O O O O Si O O O O Si Si O O O Si O O O O O Si O O O O Si O O O O Si O O Si Si Si O O O Si O O Si O O O O O O Si Si O O O O O Si Si Si Si O Hf O O Hf O O O Hf Hf O O O Hf O Hf O Hf O O Hf O O O O Hf O O O O O Hf Hf O O Hf Hf O O Hf Hf O Hf O O Hf O O O O O O O O Hf O Hf O Hf O O O O O O Hf O O O Hf Hf Hf Po O Mg O O Po Po O O Mg Mg O O Mg O O Mg O O O O O O O O Po Po O Mg Po", "tags": "001110000111110001010111100110010101011101101011111100110110000000000011112222222112121111212222121111112121222222222121111222211122121211112111111111111111111111111111111111", "positions_angstrom": [[10.264, 2.8, 5.438], [2.263, 7.018, 6.982], [5.258, 5.307, 12.37], [9.182, 7.358, 17.429], [3.775, 7.524, 10.943], [3.798, 2.827, 8.227], [10.419, 5.594, 7.478], [8.931, 3.667, 5.947], [3.517, 6.931, 5.979], [5.889, 4.648, 11.008], [4.19, 1.059, 10.001], [3.745, 2.591, 9.797], [4.507, 1.012, 14.715], [5.474, 9.505, 10.763], [2.628, 7.058, 8.563], [5.298, 7.05, 7.803], [6.586, 6.3, 8.395], [8.659, 1.684, 12.308], [7.691, 7.498, 8.46], [8.948, 6.45, 10.625], [1.378, 5.684, 6.799], [1.86, 4.169, 11.442], [4.344, 8.835, 11.695], [9.263, 2.454, 9.927], [0.66, 10.455, 11.091], [4.754, 1.205, 6.286], [3.985, 2.627, 6.623], [6.117, 1.744, 12.64], [1.429, 1.283, 12.882], [5.816, 10.239, 8.256], [1.142, 0.468, 6.068], [5.115, 8.452, 13.084], [9.658, 3.0, 8.508], [3.101, 9.8, 12.117], [2.437, 2.69, 6.074], [2.611, 7.891, 16.125], [10.167, 6.987, 8.254], [5.643, 2.021, 14.172], [4.809, 3.585, 10.488], [10.095, 7.302, 15.998], [7.506, 3.908, 5.16], [1.279, 8.107, 10.481], [5.612, 0.283, 9.783], [3.308, 9.922, 7.378], [0.346, 3.894, 11.91], [5.055, 7.336, 6.216], [0.468, 9.372, 9.867], [9.042, 7.412, 9.381], [6.229, 5.736, 9.887], [6.816, 1.271, 10.226], [9.42, 8.962, 9.751], [4.196, 4.686, 13.471], [1.452, 8.335, 6.474], [1.031, 9.946, 8.474], [2.443, 7.047, 10.151], [2.289, 2.923, 10.447], [5.306, 8.948, 5.992], [2.061, 5.576, 10.684], [2.872, 4.087, 12.724], [5.923, 6.235, 5.35], [10.247, 4.506, 8.66], [1.723, 9.815, 7.053], [6.281, 4.722, 5.922], [6.855, 5.044, 7.411], [4.933, 3.802, 5.994], [8.547, 2.899, 7.329], [9.44, 5.187, 6.256], [0.447, 2.175, 7.923], [0.943, 2.064, 6.353], [4.836, 10.209, 6.951], [1.542, 10.156, 12.51], [7.314, 2.096, 11.538], [2.302, 5.138, 19.195], [0.792, 9.188, 19.525], [0.734, 6.404, 24.776], [0.729, 8.846, 24.838], [9.484, 2.458, 24.415], [2.48, 6.453, 22.818], [4.23, 6.403, 24.775], [2.481, 1.206, 22.834], [2.48, 7.699, 24.407], [2.911, 5.912, 16.396], [0.777, 5.32, 21.26], [9.481, 9.178, 23.024], [4.167, 5.309, 21.064], [5.983, 2.458, 24.415], [9.481, 10.393, 19.202], [4.267, 4.167, 19.309], [8.166, 8.554, 17.545], [2.432, 6.573, 20.711], [5.978, 6.457, 22.817], [2.399, 0.063, 19.331], [0.733, 5.041, 23.299], [2.481, 3.924, 23.018], [7.732, 8.846, 24.84], [0.732, 3.603, 24.834], [7.751, 0.028, 21.077], [9.481, 7.702, 24.408], [7.804, 2.622, 20.848], [0.604, 0.01, 21.181], [7.974, 9.591, 13.996], [4.959, 3.495, 14.246], [4.352, 2.639, 20.769], [9.639, 6.455, 20.669], [4.231, 10.293, 23.316], [5.809, 8.227, 19.167], [9.484, 6.454, 22.821], [0.906, 3.646, 18.804], [7.733, 10.294, 23.318], [5.983, 3.929, 23.02], [7.733, 1.161, 24.792], [2.482, 2.456, 24.416], [0.731, 10.293, 23.316], [9.485, 3.924, 23.016], [7.735, 5.04, 23.297], [0.735, 1.159, 24.792], [4.23, 8.844, 24.836], [9.44, 1.342, 20.724], [4.233, 1.158, 24.791], [2.49, 8.025, 19.173], [9.294, 2.458, 18.689], [8.417, 5.902, 17.085], [9.66, 4.848, 19.299], [5.983, 9.182, 23.028], [7.735, 3.603, 24.83], [5.982, 1.21, 22.834], [5.981, 7.7, 24.407], [2.838, 2.637, 18.766], [7.425, 9.445, 19.274], [6.127, 2.984, 18.615], [4.231, 5.04, 23.299], [2.48, 9.179, 23.025], [7.837, 5.321, 21.169], [9.482, 1.205, 22.835], [6.115, 5.293, 19.363], [7.73, 6.406, 24.77], [4.218, 4.978, 17.407], [2.687, 1.55, 20.715], [0.686, 7.812, 20.99], [4.078, 0.002, 21.23], [4.231, 3.601, 24.832], [7.783, 4.038, 19.507], [4.103, 9.25, 19.628], [6.055, 6.776, 20.685], [9.658, 5.223, 15.507], [7.455, 0.451, 17.624], [0.9, 8.841, 15.566], [8.921, 5.756, 13.704], [3.659, 5.727, 14.562], [9.632, 0.892, 17.27], [3.936, 9.431, 15.27], [10.13, 7.422, 18.751], [7.263, 3.792, 11.393], [9.175, 4.997, 11.802], [6.023, 1.514, 20.9], [0.782, 2.511, 20.456], [6.935, 1.886, 15.15], [10.403, 1.922, 11.388], [5.634, 0.314, 19.242], [4.216, 7.788, 21.023], [2.296, 0.7, 17.518], [0.893, 2.16, 17.23], [7.926, 7.779, 20.456], [4.044, 10.122, 17.21], [0.966, 9.206, 13.622], [0.63, 9.783, 17.392], [9.993, 1.764, 14.915], [5.803, 8.512, 15.707], [2.023, 0.356, 15.541], [1.462, 2.126, 14.781], [5.722, 1.374, 17.39], [1.179, 4.903, 16.524], [8.368, 0.998, 14.079], [6.906, 7.977, 14.092]]}, "structure_after_r2SCAN": {"cell_angstrom": [10.5, 10.5, 30.0], "elements": "O Si O Si O O Si Si O Si O Si O O O O Si O O O O Si Si O O O Si O O O O O Si O O O O Si O O O O Si O O Si Si Si O O O Si O O Si O O O O O O Si Si O O O O O Si Si Si Si O Hf O O Hf O O O Hf Hf O O O Hf O Hf O Hf O O Hf O O O O Hf O O O O O Hf Hf O O Hf Hf O O Hf Hf O Hf O O Hf O O O O O O O O Hf O Hf O Hf O O O O O O Hf O O O Hf Hf Hf Po O Mg O O Po Po O O Mg Mg O O Mg O O Mg O O O O O O O O Po Po O Mg Po", "tags": "001110000111110001010111100110010101011101101011111100110110000000000011112222222112121111212222121111112121222222222121111222211122121211112111111111111111111111111111111111", "positions_angstrom": [[10.264, 2.8, 5.438], [2.263, 7.018, 6.982], [5.545, 5.15, 12.408], [9.358, 7.258, 17.105], [3.891, 7.574, 10.856], [3.798, 2.827, 8.227], [10.419, 5.594, 7.478], [8.931, 3.667, 5.947], [3.517, 6.931, 5.979], [6.087, 4.602, 10.973], [4.343, 1.086, 10.035], [3.88, 2.603, 9.796], [5.358, 0.546, 14.456], [5.67, 9.537, 10.77], [2.628, 7.058, 8.563], [5.298, 7.05, 7.803], [6.586, 6.3, 8.395], [8.989, 1.65, 12.168], [7.691, 7.498, 8.46], [8.969, 6.504, 10.632], [1.378, 5.684, 6.799], [2.005, 4.22, 11.418], [4.526, 8.831, 11.651], [9.268, 2.431, 9.944], [0.822, 10.47, 11.079], [4.754, 1.205, 6.286], [3.985, 2.627, 6.623], [6.52, 1.856, 12.39], [1.719, 1.408, 12.756], [5.816, 10.239, 8.256], [1.142, 0.468, 6.068], [5.277, 8.33, 13.001], [9.658, 3.0, 8.508], [3.307, 9.827, 12.08], [2.437, 2.69, 6.074], [2.846, 7.772, 15.929], [10.167, 6.987, 8.254], [5.99, 1.946, 13.909], [4.968, 3.589, 10.435], [10.286, 7.144, 15.715], [7.506, 3.908, 5.16], [1.347, 8.113, 10.509], [5.755, 0.303, 9.773], [3.308, 9.922, 7.378], [0.489, 3.916, 11.855], [5.055, 7.336, 6.216], [0.529, 9.368, 9.892], [9.049, 7.443, 9.375], [6.268, 5.771, 9.894], [7.029, 1.248, 10.033], [9.475, 8.979, 9.776], [4.404, 4.594, 13.458], [1.452, 8.335, 6.474], [1.031, 9.946, 8.474], [2.528, 7.086, 10.144], [2.424, 2.948, 10.452], [5.306, 8.948, 5.992], [2.165, 5.612, 10.649], [2.998, 4.209, 12.693], [5.923, 6.235, 5.35], [10.247, 4.506, 8.66], [1.723, 9.815, 7.053], [6.281, 4.722, 5.922], [6.855, 5.044, 7.411], [4.933, 3.802, 5.994], [8.547, 2.899, 7.329], [9.44, 5.187, 6.256], [0.447, 2.175, 7.923], [0.943, 2.064, 6.353], [4.836, 10.209, 6.951], [1.78, 10.277, 12.475], [7.768, 2.127, 11.214], [2.541, 5.25, 18.552], [1.058, 9.139, 19.164], [0.998, 6.282, 24.398], [0.993, 8.723, 24.46], [9.748, 2.335, 24.037], [2.744, 6.331, 22.439], [4.494, 6.28, 24.396], [2.745, 1.083, 22.455], [2.744, 7.577, 24.028], [3.12, 5.803, 16.389], [1.087, 5.138, 20.745], [9.744, 9.056, 22.646], [4.325, 5.173, 20.656], [6.247, 2.335, 24.037], [9.746, 10.278, 18.831], [4.594, 4.034, 18.943], [8.406, 8.508, 17.123], [2.725, 6.526, 20.311], [6.242, 6.335, 22.438], [2.638, 0.037, 19.021], [0.997, 4.918, 22.921], [2.745, 3.801, 22.64], [7.996, 8.723, 24.461], [0.996, 3.48, 24.456], [8.009, -0.075, 20.694], [9.745, 7.579, 24.03], [8.05, 2.548, 20.586], [0.825, -0.132, 20.818], [8.091, 9.647, 13.929], [4.871, 3.144, 14.062], [4.698, 2.519, 20.403], [9.889, 6.405, 20.299], [4.495, 10.17, 22.937], [6.086, 8.152, 18.778], [9.748, 6.331, 22.442], [1.1, 3.679, 18.77], [7.996, 10.171, 22.94], [6.247, 3.806, 22.642], [7.997, 1.038, 24.414], [2.746, 2.333, 24.038], [0.995, 10.17, 22.938], [9.749, 3.801, 22.638], [7.999, 4.917, 22.919], [0.999, 1.036, 24.414], [4.493, 8.722, 24.458], [9.672, 1.217, 20.385], [4.497, 1.036, 24.413], [2.762, 7.992, 18.79], [9.518, 2.367, 18.512], [8.536, 5.845, 16.833], [9.863, 4.832, 18.89], [6.246, 9.06, 22.65], [7.999, 3.48, 24.452], [6.246, 1.087, 22.455], [6.245, 7.578, 24.028], [3.029, 2.619, 18.575], [7.692, 9.4, 18.852], [6.45, 2.898, 18.268], [4.495, 4.917, 22.921], [2.744, 9.056, 22.646], [8.101, 5.266, 20.801], [9.746, 1.082, 22.456], [6.358, 5.234, 19.018], [7.994, 6.283, 24.392], [4.477, 4.523, 16.985], [3.001, 1.474, 20.42], [0.968, 7.703, 20.607], [4.371, -0.093, 20.848], [4.495, 3.478, 24.454], [8.023, 3.925, 19.209], [4.386, 9.214, 19.201], [6.348, 6.721, 20.315], [9.808, 5.043, 15.333], [7.749, 0.377, 17.11], [1.106, 8.589, 15.419], [9.081, 5.641, 13.591], [4.036, 5.658, 14.57], [9.952, 0.922, 16.949], [4.12, 9.369, 15.128], [10.362, 7.388, 18.381], [7.538, 3.835, 11.17], [9.304, 5.009, 11.718], [6.333, 1.392, 20.548], [1.033, 2.391, 20.269], [7.255, 2.168, 14.931], [10.716, 1.955, 11.32], [5.995, 0.244, 18.871], [4.494, 7.688, 20.602], [2.603, 0.931, 17.306], [1.07, 2.341, 17.026], [8.2, 7.709, 20.041], [4.277, 10.066, 17.052], [1.245, 9.39, 13.664], [0.988, 9.875, 16.987], [10.253, 1.759, 14.754], [5.9, 8.408, 15.599], [2.713, 0.917, 15.35], [1.691, 2.4, 14.597], [6.053, 1.361, 16.982], [1.436, 4.864, 15.788], [8.597, 1.032, 13.918], [7.097, 8.007, 14.041]]}, "run_times": ["melt and quench of 2 cells with the learned potential PET-MAD, 64 runs (174 atoms): 2,159 to 5,844 s each on 4 vCPUs (AMD EPYC, Intel Xeon).", "r²SCAN relaxation, 128 runs (174 atoms): 508 to 2,954 s each on 16 vCPUs (AMD EPYC, Intel Xeon).", "HSE06 single point, 4 runs (174 atoms): 959 to 1,443 s each on 16 vCPUs (AMD EPYC)."]}